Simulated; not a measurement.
{"formula": "Sr2Mg3Ga2", "space_group": "C2/m", "property": "plasma frequency and Fermi velocity", "method": {"name": "r²SCAN", "program": "The DFT code and BoltzTraP2 26.3.1", "known_error": "In our tests on 28 metals, its plasma frequencies missed the measured ones by 13% in the median and were mostly too high, most of all in the magnets Fe and FeSn, at 1.7 and 2.6 times the measured."}, "notes": ["BoltzTraP2 interpolated the bands from 2220 irreducible k-points. The sums over the Fermi surface are at 300 K, without spin–orbit coupling. The plasma frequency is Drude's, unscreened. All electrons are taken to have one mean free path λ, which isn't calculated. Correlations that make electrons heavier are left out."], "structure": {"cell": {"a": 11.74, "b": 4.594, "c": 7.797, "beta": 115.43}, "sites": [["Sr", "4i", 0.3589, 0, 0.223], ["Mg", "2a", 0, 0, 0], ["Mg", "4i", 0.1359, 0, 0.4296], ["Ga", "4i", 0.3557, 0, 0.7846]], "relaxed_in": "r²SCAN", "starting_structure": "a calculated one from the Alexandria database"}, "values": {"plasma_frequency_eV": 4.04, "rms_fermi_velocity_1e5_m_per_s": 5.83, "resistivity_times_mean_free_path_1e-16_ohm_m2": 18.8, "lowest_plasma_frequency_eV": 2.98, "highest_plasma_frequency_eV": 4.77, "resistivity_times_mean_free_path_along_best_axis_1e-16_ohm_m2": 14.9, "resistivity_times_mean_free_path_along_worst_axis_1e-16_ohm_m2": 31.1}, "ground_state": {"method": "r²SCAN", "program": "dft", "energy_above_hull_meV_per_atom": 52, "magnetic_order": "none"}, "notes_on_the_results": {"notes": ["The plasma frequency is 4.77 eV at 17° from [101], 4.15 along b and 2.98 at 8° from [10−1], with a root mean square of 4.04. On their own k-mesh, these sums have 0.50 states per eV and atom at the Fermi level.", "The resistivity times λ is 14.9 × 10⁻¹⁶ Ω m² at 14° from [101], 16.7 along b and 31.1 at 11° from [10−1], with a harmonic mean of 18.8."]}, "run_times": {"this_property": ["r²SCAN single point with band energies, 7 runs (7 atoms, 240 k-points): from 7 s (bands at 113 k-points) to 24 s (bands at 2,220 k-points) on 16 vCPUs (AMD EPYC), summing to 93 s.", "BoltzTraP2, band interpolation and Boltzmann transport, 4 runs (7 atoms): from 6 s (5 bands, 113 irreducible k-points) to 31 s (6 bands, 2,220 irreducible k-points) on 4 vCPUs (AMD EPYC), summing to 56 s.", "Together these used 29 vCPU-minutes."]}}